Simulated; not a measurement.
{"formula": "BaCdBi2", "space_group": "I4/mmm", "property": "orbital make-up of the electronic states", "method": {"name": "r²SCAN+rVV10, with Löwdin's projections of the states", "program": "our DFT code", "known_error": "In our tests on 61 crystals, our DFT code and VASP agreed within 0.05 eV on a centre and 1 point on a share nine times in ten, but another choice of orbitals often changes a share by 10 to 60% of itself, and typically moves a centre by 0.1 eV, or by 0.3 for an early metal's d and 0.7 for a metal's p."}, "notes": ["Our DFT code projects the states on free atoms' orbitals, made orthogonal by Löwdin's method, and our own script averages over energy, so counts and shares are approximate.", "A shell's centre is the mean energy of the middle 80% of its filled states, over all its element's atoms, and its marks are the means around their 10% and 90% points. Its count includes its share of the bonds, so a formally empty shell has one too.", "In our tests against measurement (in arXiv:1505.05245 and arXiv:2007.11150), r²SCAN put the d states of Zn and Cd 1.6 to 3.2 eV too high.", "Energies are from the Fermi level, and states are counted down to −17 eV. A shell may have gaps between its marks, so its centre is a mean and needn't be a level. Weight in a distant band can pull a mark far out, and the centre too.", "Densities of states are of both spins, and are converged to about 5%, except beside narrow peaks and in dips. Those at the Fermi level are averaged over about 0.1 eV, so beside a steep edge they take in its tail.", "The rest of the states lies in shells that aren't named, such as most elements' outer s, or in no orbital, as between the atoms. Most metals' empty p shells aren't projected on, so their neighbours' counts and shares take in part of that weight.", "The empty d shell of Ba is projected on for the shares, and not for the counts.", "The d shell of Ba is wide enough to take in part of the neighbours' states, so its weight at the Fermi level can be too high.", "These states are calculated without spin–orbit coupling, which would split Ba 5p and Bi 6p."], "caution": "The crystal's structure or ground state is in some doubt; see the notes after the results.", "structure": {"cell": {"a": 4.692, "c": 24.3}, "sites": [["Ba", "4e", 0, 0, 0.115], ["Cd", "4d", 0, 0.5, 0.25], ["Bi", "4c", 0, 0.5, 0], ["Bi", "4e", 0, 0, 0.3282]], "relaxed_in": "r²SCAN+rVV10", "starting_structure": "a calculated one from the Materials Project"}, "values": {"filled_shells": {"Ba 5p": {"electrons_per_atom": 6.0, "centre_eV": -13.76, "lower_mark_eV": -13.9, "upper_mark_eV": -13.2}, "Cd 4d": {"electrons_per_atom": 10.0, "centre_eV": -9.28, "lower_mark_eV": -9.6, "upper_mark_eV": -9.0}, "Bi 6s": {"electrons_per_atom": 1.9, "centre_eV": -10.6, "lower_mark_eV": -11.7, "upper_mark_eV": -7.7}, "Bi 6p": {"electrons_per_atom": 4.1, "centre_eV": -2.02, "lower_mark_eV": -5.1, "upper_mark_eV": -0.6}}, "states_at_the_fermi_level_per_eV_per_atom": 0.16, "mean_states_per_eV_per_atom_in_ranges_from_the_fermi_level": {"−1.5 to 0 eV": 0.61, "−0.3 to 0 eV": 0.27, "0 to 0.3 eV": 0.093, "0 to 1.5 eV": 0.22}, "shares_at_the_fermi_level_percent": {"Bi 6p": 62, "Ba 5d": 33, "Bi 6s": 1, "the rest": 3}, "states_at_the_fermi_level_per_eV_per_atom_of_its_element": {"Ba 5d": 0.21, "Cd 4d": 0.002, "Bi 6s": 0.004, "Bi 6p": 0.19}}, "ground_state": {"method": "r²SCAN+rVV10", "program": "our DFT code", "energy_above_hull_meV_per_atom": 0, "magnetic_order": "none"}, "notes_on_the_results": {"notes": ["Within 1.5 eV of the Fermi level the density of states, per eV and atom and averaged over about 0.1 eV, is highest (1.03) at −1.15 eV. It stays above half of that from −2.68 to −0.48 eV, which reaches beyond those 1.5 eV. Within 1.5 eV of the Fermi level it is lowest (0.064) at +0.05 eV.", "The remaining notes are on the crystal's structure and ground state.", "The ground state's bands, in r²SCAN+rVV10, touch or overlap only slightly, and that functional can close a real gap.", "Spin–orbit coupling takes the ground state's density of states at the Fermi level from 0.16 to 0.12 per eV per atom."]}, "run_times": {"this_property": ["Our DFT code, r²SCAN+rVV10 single point with density of states, 2 runs (8 atoms, 8×8×8 k-mesh, 14×14×14 k-mesh for the density of states): 31 to 36 s each on 16 vCPUs (AMD EPYC).", "Of these, the runs added for the analysis of the shells (methods run: r²SCAN+rVV10) used 9.6 vCPU-minutes.", "Of these, the runs added for the analysis of the Fermi level (methods run: r²SCAN+rVV10) used 8.3 vCPU-minutes.", "A calculation may also rest on runs that weren't added for it."]}}